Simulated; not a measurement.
{"formula": "CsNaPbO3", "space_group": "Cmcm", "property": "band gap", "method": {"name": "HSE06, without phonons or spin–orbit coupling, but for the values that name the coupling", "program": "dft", "known_error": "In our tests on 150 semiconductors to which it gave 1 to 4 eV, HSE06 missed the measured gap by 0.3 eV on average, and was up to about 1 eV too narrow in ionic ones."}, "notes": ["The change that spin–orbit coupling makes to the gap is from HSE06 made self-consistent with it.", "Coordinates of k are in the reciprocal axes of the conventional cell."], "values": {"band_gap_eV": 2.44, "gap_type": "direct", "valence_top_at": "Γ", "conduction_bottom_at": "Γ", "least_direct_gap_eV": 2.44, "band_gap_with_spin_orbit_eV": 2.41, "least_direct_gap_with_spin_orbit_eV": 2.41}, "structure": {"cell": {"a": 6.194, "b": 11.79, "c": 6.044}, "sites": [["Cs", "4c", 0, 0.2349, 0.25], ["Na", "4c", 0, 0.9257, 0.25], ["Pb", "4c", 0, 0.5587, 0.25], ["O", "4c", 0, 0.7312, 0.25], ["O", "8e", 0.2706, 0, 0]], "relaxed_in": "r²SCAN", "starting_structure": "a calculated one from the Alexandria database"}, "ground_state": {"method": "r²SCAN", "program": "dft", "energy_above_hull_meV_per_atom": 38, "band_gap_eV": 1.41, "band_gap_with_spin_orbit_eV": 1.39, "magnetic_order": "none"}, "notes_on_the_results": {"notes": ["The valence bands are as high at the zone-boundary point k = (0, 1, 0), to within 0.01 eV."]}, "run_times": {"this_property": ["HSE06 single point with band energies, 2 runs (12 atoms): 8 s (3×3×3 k-mesh, bands at 1 k-point) and 22 s (90 k-points, bands at 3 k-points) on 16 vCPUs.", "HSE06+SOC single point with band energies (12 atoms, 3×3×3 k-mesh, bands at 1 k-point): 64 s on 16 vCPUs (Intel Xeon).", "Together these used 25 vCPU-minutes."]}}